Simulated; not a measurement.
{"formula": "Sr(PF6)2", "space_group": "P-4m2", "property": "refractive index and optical absorption", "method": {"name": "r²SCAN+rVV10 by independent particles, moved to HSE06's gap, without excitons, local fields, phonons or spin–orbit coupling", "program": "dft", "known_error": "In our tests on 54 crystals with direct gaps over 1.2 eV, it missed the refractive index measured below the gap by 3% on average, while Abbe numbers were about a quarter too high, and absorption near the edge was often only half the measured."}, "notes": ["Local fields would lower the index and the absorption most for light polarised perpendicular to its layers. In our tests on four layered semiconductors, that index less the one within the layers was 0.2 to 0.6 too high, so a large birefringence may be half the real one, and a small one many times too small or of the wrong sign.", "The onsets rest on HSE06's gap, which is too narrow in such halides, and leave out excitons, which lower a real edge and so take back part of that error. In our tests on five, that gap lay from 1.5 eV under the measured edge of absorption to 0.3 above it.", "The remaining notes are on the crystal's structure and ground state.", "The gap of a halide in r²SCAN+rVV10 is typically 25 to 35% too narrow, by our tests."], "values": {"refractive_index_at_long_wavelengths": 1.36, "electronic_permittivity": 1.86, "refractive_index_at_589_nm": 1.37, "birefringence_at_long_wavelengths": 0.002, "birefringence_at_589_nm": 0.002, "abbe_number": 140, "onset_of_direct_absorption_at_1_per_μm_eV": 11.17, "onset_above_band_gap_eV": 0.97, "onset_of_direct_absorption_at_10_per_μm_eV": 11.5, "direct_absorption_at_589_nm_per_μm": 0, "efficiency_of_an_ideal_solar_cell_0.5_μm_thick_by_direct_absorption_percent": 0.0}, "structure": {"cell": {"a": 5.287, "c": 7.304}, "sites": [["Sr", "1a", 0, 0, 0], ["P", "2g", 0, 0.5, 0.2646], ["F", "2g", 0, 0.5, 0.0315], ["F", "2g", 0, 0.5, 0.4773], ["F", "8l", 0.2143, 0.2824, 0.2514]], "relaxed_in": "r²SCAN+rVV10", "starting_structure": "a calculated one, made by putting other elements into a structure from the Materials Project or the Crystallography Open Database and relaxing it with the learned potential PET-OMat"}, "ground_state": {"method": "r²SCAN+rVV10", "program": "dft", "energy_above_hull_meV_per_atom": 3, "magnetic_order": "none"}, "notes_on_the_results": {"notes": ["Every transition is moved up by 1.56 eV, which makes the least direct gap 10.23 eV, as in HSE06. That is also its band gap, to within 0.02 eV.", "The transition across r²SCAN+rVV10's least direct gap, at Γ, is forbidden or nearly so: its Kane energy 2|p|²/m is under 0.01 eV. The first transition at that point whose mean Kane energy is 1 eV or more lies 0.96 eV higher.", "Direct absorption that is under 1 per μm, but can still matter in a thick piece, begins at the least direct gap of 10.23 eV.", "The polarisations' onsets lie close together: their spread, from where one reaches 1 per μm to where all do, is 0.02 eV.", "Up to 17 eV, the mean ε₂, smoothed, has peaks of 1.6 at 13.6 eV, 1.0 at 15.7 eV and 1.1 at 16.5 eV."]}, "run_times": {"this_property": ["HSE06 single point (15 atoms, 32 k-points): 13 s on 16 vCPUs (AMD EPYC).", "r²SCAN+rVV10 single point with independent-particle optics, 2 runs (15 atoms, 96 k-points): 23 s (1 k-point for the optics, 44 empty bands) and 3.8 min (62 empty bands) on 4 vCPUs (AMD EPYC).", "Together these used 20 vCPU-minutes."]}}